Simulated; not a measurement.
{"formula": "Tl2CuPu3O12", "space_group": "C2/m", "property": "effective masses", "method": {"name": "r²SCAN without spin–orbit coupling or phonons, as the bare bands' conductivity masses, averaged over each edge's carriers at 300 K", "program": "The DFT code and BoltzTraP2 26.3.1", "known_error": "We have no test on magnets or on bands as narrow as its electrons', whose masses depend strongly on the functional, and whose real carriers often hop as small polarons."}, "notes": ["A carrier's mass is the harmonic mean over directions.", "The distance to the next band is the least at one k-point, among the states within 0.1 eV of the edge.", "The moments are held in their order, which a real crystal may have lost at 300 K. Another order, even of nearly the same energy, can halve or double a heavy mass.", "Values are capped at 50 mₑ. A heavier mass is only rough, and the interpolation's noise can make it far too light.", "In reality an actinide's 5f bands are much changed by spin–orbit coupling and by correlation, which are left out, so the figures for any edge that is made of them are only a rough guide.", "The remaining notes are on the crystal's structure and ground state.", "r²SCAN binds monovalent Cu in oxides too weakly against divalent Cu and the metal, by about 0.1 eV for each Cu atom in our test against measurement. So it makes Cu₂O unstable against CuO and Cu, though the real one is stable.", "A partly filled 5f shell has several states in r²SCAN, and a calculation can end in one that is up to 0.1 eV per atom above the lowest, with another gap and another ranking of the magnetic orders. An order of the 5f electrons can distort a crystal far more here than it really does: in our tests it strained a cubic one by 3.5%.", "r²SCAN puts the filled 5f levels of plutonium too high and the empty ones too low, so the real gap may be much wider than r²SCAN's, as it was by 1.5 to 2 eV in our tests of three dioxides.", "r²SCAN can choose the wrong magnetic order, or give one to a crystal that really has none."], "caution": "Some of these results are doubtful; see the notes after them.", "values": {"electron_mass_mₑ": 4.0, "electron_masses_by_direction_mₑ": {"along a": 2.1, "along b": 3.7, "normal to the ab plane": "over 50"}, "electron_density_of_states_mass_mₑ": 4.1, "effective_density_of_conduction_states_at_300_K_per_cm3": 2e+20, "distance_to_the_next_conduction_band_of_its_spin_eV": 0.13, "hole_mass_mₑ": 2.1, "hole_masses_by_direction_mₑ": {"along a": 0.95, "along b": 2.7, "normal to the ab plane": "over 50"}, "hole_density_of_states_mass_mₑ": 2.6, "effective_density_of_valence_states_at_300_K_per_cm3": 1.1e+20, "distance_to_the_next_valence_band_of_its_spin_eV": 0.31}, "structure": {"cell": {"a": 11.385, "b": 7.833, "c": 7.621, "beta": 118.84}, "sites": [["Tl", "4i", 0.4198, 0, 0.7026], ["Cu", "2a", 0, 0, 0], ["Pu", "2c", 0, 0, 0.5], ["Pu", "4e", 0.25, 0.25, 0], ["O", "4i", 0.1356, 0, 0.4503], ["O", "4i", 0.3248, 0, 0.0011], ["O", "8j", 0.102, 0.2124, 0.7275], ["O", "8j", 0.1355, 0.1704, 0.1015]], "relaxed_in": "r²SCAN", "starting_structure": "a calculated one from the Alexandria database"}, "ground_state": {"method": "r²SCAN", "program": "dft", "energy_above_hull_meV_per_atom": 120, "magnetic_order": "antiferromagnetic", "kind_of_order_is_decided_in_this_method": false}, "notes_on_the_results": {"notes": ["Electrons: 2.11 mₑ along a, 3.69 along b and 2400 normal to the ab plane, with a harmonic mean of 4.03. Their density-of-states mass, with all bands and valleys, is 4.06 mₑ. At the edge's own wavevector, the next band of its spin lies 0.24 eV higher. Among the states within 0.1 eV of the edge, that vertical distance falls to about 0.13 eV.", "Holes: 0.95 mₑ along a, 2.71 along b and 1400 normal to the ab plane, with a harmonic mean of 2.11. Their density-of-states mass, with all bands and valleys, is 2.64 mₑ. At the edge's own wavevector, the next band of its spin lies 0.46 eV lower. Among the states within 0.1 eV of the edge, that vertical distance falls to about 0.31 eV.", "HSE06 puts a band edge in another valley, so the masses may differ from these.", "The gap of these bands, 0.86 eV, is well under HSE06's, 2.37, so their edges may be other states than the real ones, or have other shapes.", "The magnetic cell is twice as large as the crystal's primitive cell. That folds the bands, so the next band can be the same one, brought from another wavevector.", "The remaining notes are on the crystal's structure and ground state.", "The crystal's relaxation began in space group R-3m with 18 atoms in the primitive cell, and didn't keep that symmetry.", "The ground state's moments on plutonium are the spins alone, without the orbital moments that spin–orbit coupling brings. The real moments on plutonium, and their order, may be quite different, or they may vanish.", "The magnetic order is undecided, since the runs disagree on how the lowest states rank.", "Against the structure on which the magnetic orders were first compared, the lowest one's relaxation strains the crystal by up to 6.6% and shifts atoms by up to 0.67 Å.", "The ground state's band edges weren't searched for again with spin–orbit coupling, so its gap with that may be too wide."]}, "run_times": {"this_property": ["r²SCAN single point with band energies, 7 runs (36 atoms, 72 k-points, spin-polarised): from 3.5 min (bands at 30 k-points) to 25 min (bands at 160 k-points) on 16 vCPUs (Intel Xeon), summing to 1.7 h.", "BoltzTraP2, band interpolation and Boltzmann transport (36 atoms, 20 bands, 353 irreducible k-points): 5 s on 4 vCPUs (AMD EPYC).", "Together these used 28 vCPU-hours."]}}